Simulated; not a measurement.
{"formula": "Ba3MgGe2O8", "space_group": "P-3m1", "property": "refractive index and optical absorption", "method": {"name": "r²SCAN by independent particles, moved to HSE06's gap, without excitons, local fields, phonons or spin–orbit coupling", "program": "dft", "known_error": "In our tests on 54 crystals with direct gaps over 1.2 eV, it missed the refractive index measured below the gap by 3% on average, while Abbe numbers were about a quarter too high, and absorption near the edge was often only half the measured."}, "notes": ["The remaining notes are on the crystal's structure and ground state.", "The gap in r²SCAN is typically 20 to 30% too narrow, by our tests."], "structure": {"cell": {"a": 5.728, "c": 7.385}, "sites": [["Ba", "1a", 0, 0, 0], ["Ba", "2d", "1/3", "2/3", 0.3395], ["Mg", "1b", 0, 0, 0.5], ["Ge", "2d", "1/3", "2/3", 0.7715], ["O", "2d", "1/3", "2/3", 0.0041], ["O", "6i", 0.1689, 0.8311, 0.6773]], "relaxed_in": "r²SCAN", "starting_structure": "a calculated one from the Alexandria database"}, "values": {"refractive_index_at_long_wavelengths": 1.82, "electronic_permittivity": 3.33, "refractive_index_at_589_nm": 1.85, "refractive_index_at_589_nm_by_polarisation": {"across c": 1.83, "along c": 1.88}, "birefringence_at_long_wavelengths": 0.049, "birefringence_at_589_nm": 0.051, "abbe_number": 49, "onset_of_direct_absorption_at_1_per_μm_eV": 5.98, "onset_above_band_gap_eV": 0.16, "onset_of_direct_absorption_at_10_per_μm_eV": 6.69, "direct_absorption_at_589_nm_per_μm": 0, "efficiency_of_an_ideal_solar_cell_0.5_μm_thick_by_direct_absorption_percent": 0.0}, "ground_state": {"method": "r²SCAN", "program": "dft", "energy_above_hull_meV_per_atom": 8, "magnetic_order": "none"}, "notes_on_the_results": {"notes": ["Every transition is moved up by 0.98 eV, which makes the least direct gap 5.96 eV, as in HSE06. The band gap in HSE06 is 5.83 eV, and without phonons nothing is absorbed between the two.", "The transition across r²SCAN's least direct gap, at Γ, is allowed: its Kane energy 2|p|²/m is 5.51 eV, as a mean over polarisations (8.3 across c and 0.00 along c). That is summed over the 7 transitions within about 0.03 eV of the lowest.", "Some polarisation reaches 1 per μm at 5.97 eV, and at 6.26 eV all of them do, a spread of 0.28 eV. By axis, it is first reached at 5.97 eV across c and 6.26 eV along c.", "Up to 13 eV, the mean ε₂, smoothed, has peaks of 5.1 at 8.2 eV and 3.4 at 10.5 eV.", "The onsets share the error of HSE06's gap. In our tests on crystals other than halides to which it gave 4 to 6 eV, HSE06 missed 14 measured band gaps by 0.4 eV on average, nearly always too narrow, and 28 edges of absorption by as much, either way."]}, "run_times": {"this_property": ["HSE06 single point with band energies (14 atoms, 36 k-points, bands at 4 k-points): 20 s on 16 vCPUs (AMD EPYC).", "r²SCAN single point with independent-particle optics, 2 runs (14 atoms, 100 k-points): 11 s (1 k-point for the optics, 43 empty bands) and 6.2 min (60 empty bands) on 4 vCPUs (AMD EPYC).", "Together these used 31 vCPU-minutes."]}}